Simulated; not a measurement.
{"formula": "Sr13Si14O", "space_group": "C2/m", "property": "surface energy and work function", "of": {"face": "(0 1 0)", "termination": "Sr13Si14O, with Sr13Si14O at 2.41 Å beneath it as cut"}, "method": {"name": "r²SCAN on a slab", "program": "dft", "known_error": "In our r²SCAN tests, work functions were 0.2 eV too low on average and up to 0.7 (37 faces of 16 crystals), and five elements' mean surface energies within 21% of measurement; compounds' are untested."}, "notes": ["The surface stress is rough: in our test on one face of a metal, it went from 0.8 to 1.9 N/m with the mesh and the thickness.", "The cut breaks 27.6 Sr–Si (3.23 to 3.50 Å), 3.9 Sr–Sr (3.51 to 3.98 Å) and 0.7 Sr–O (2.41 Å) bonds per nm², for the two new faces together.", "The slab is bare and stoichiometric. A learned potential (PET-OMat) chose its cut and starting positions, from which r²SCAN relaxed it. A reconstruction may have been missed, and no other thickness was tried."], "caution": "Some of these results are doubtful; see the notes after them.", "values": {"surface_energy_J_per_m2": 0.92, "work_function_eV": 3.3, "tensile_surface_stress_averaged_over_directions_N_per_m": 0.5, "outer_atoms_move_out_from_slab_middle_A": {"Sr": {"least": -0.18, "greatest": 0.35}, "Si": {"least": -0.19, "greatest": 0.03}, "O": 0.03}}, "structure": {"cell": {"a": 22.078, "b": 4.828, "c": 16.876, "beta": 125.16}, "sites": [["Sr", "2a", 0, 0, 0], ["Sr", "4i", 0.31, 0, 0.1115], ["Sr", "4i", 0.3097, 0, 0.3574], ["Sr", "4i", 0.3175, 0, 0.6091], ["Sr", "4i", 0.3484, 0, 0.8845], ["Sr", "4i", 0.4976, 0, 0.1491], ["Sr", "4i", 0.4983, 0, 0.38], ["Si", "4i", 0.0634, 0, 0.3096], ["Si", "4i", 0.0667, 0, 0.5505], ["Si", "4i", 0.0695, 0, 0.7902], ["Si", "4i", 0.1299, 0, 0.2376], ["Si", "4i", 0.1318, 0, 0.9608], ["Si", "4i", 0.1363, 0, 0.4833], ["Si", "4i", 0.1421, 0, 0.725], ["O", "2b", 0, 0.5, 0]], "relaxed_in": "r²SCAN", "starting_structure": "a guess, made by putting other elements into another crystal's structure, and relaxing or resizing it with learned potentials", "slab": {"atoms": 140, "thickness_A": 12.1, "surface_cell": {"a": 16.88, "b": 18.52, "gamma": 77.0}}}, "ground_state": {"method": "r²SCAN", "program": "dft", "energy_above_hull_meV_per_atom": 6, "magnetic_order": "none"}, "notes_on_the_results": {"notes": ["Those differ slightly, which adds to the error of any difference between the runs, and can by itself fail a check."]}, "run_times": {"this_property": ["The learned potential PET-OMat, first guess at the structure, which DFT may not use (28 atoms): 11 s on 4 vCPUs (AMD EPYC).", "The learned potential PET-OMat, screening and relaxations of candidate slabs, 5 runs: from 10 s (at most 112 atoms) to 9.3 min (at most 112 atoms, 14 faces) on 16 vCPUs (AMD EPYC), summing to 14 min.", "r²SCAN relaxation in a fixed cell, 4 runs (cell with vacuum): from 81 s (56 atoms, 16 k-points, 5 steps) to 2.8 min (140 atoms, 6 k-points, 5 steps) on 16 vCPUs (AMD EPYC), summing to 7.3 min.", "r²SCAN single point (56 atoms, 48 k-points, cell with vacuum): 2.7 min on 16 vCPUs (AMD EPYC).", "r²SCAN single point, 7 runs: from 60 s (28 atoms, 60 k-points, cell with vacuum) to 3.0 min (56 atoms, 180 k-points) on 16 vCPUs (AMD EPYC), summing to 14 min.", "Together these used 10 vCPU-hours.", "These runs were for 4 cuts of its faces together."]}}